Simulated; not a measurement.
{"formula": "La2FePtN", "space_group": "P4/mmm", "property": "magnetocrystalline anisotropy and orbital moments", "method": {"name": "r²SCAN with spin–orbit coupling, in the projected form, by second variation, summed by tetrahedra", "program": "dft", "known_error": "On 20 ferromagnetic metals in our tests, given their measured structures and orders, it had the measured easy direction for 16 and the anisotropy constant within a factor of two for 10, but another order can reverse its sign. r²SCAN has no unique form for spins that can tilt. On 60 random magnets with small cells, in the DFT code but with smearing, older PAW data and coarser k-meshes, the spin–orbit part in its multicollinear form, which we trust less, differed from the projected form's by a median of 21%, and had the other sign for 6. In the projected form, second variation came within 10% of self-consistent runs for 56 of the 58 of those that had both."}, "notes": ["In the calculated order, spins are opposed in all of the Fe–Fe pairs at 3.68 Å and in none at 5.24 Å. The real crystal's pattern can be another.", "With so heavy an element, second variation can be a third off a self-consistent result.", "The anisotropy is for 0 K, and includes the dipolar energy. We haven't tested the orbital moments against measurements.", "The remaining notes are on the crystal's structure and ground state.", "r²SCAN can give a metal moments that are too large, or that the real one lacks, and can choose the wrong order.", "r²SCAN puts the magnetic metals Cr, Fe and Co too low in energy beside many of their compounds, so this crystal's energy above the hull may be too high."], "structure": {"cell": {"a": 5.24, "c": 3.68}, "sites": [["La", "2e", 0, 0.5, 0.5], ["Fe", "1a", 0, 0, 0], ["Pt", "1c", 0.5, 0.5, 0], ["N", "1b", 0, 0, 0.5]], "relaxed_in": "r²SCAN", "starting_structure": "a calculated one from the Alexandria database"}, "values": {"anisotropy_constant_MJ_per_m3": 2.31, "anisotropy_energy_meV_per_magnetic_atom": 1.5, "easy_axis": "c", "direction_is_clear_of_the_k_point_error": true, "orbital_moments_μB": {"spins along c": {"Fe": 0.065, "Pt": 0.036}, "spins along a": {"Fe": 0.035, "Pt": 0.014}}}, "ground_state": {"method": "r²SCAN", "program": "dft", "energy_above_hull_meV_per_atom": 127, "magnetic_order": "antiferromagnetic"}, "notes_on_the_results": {"notes": ["Spin–orbit coupling is added to the collinear state by second variation. In r²SCAN the spin moments within atomic spheres are Fe ±2.21 μB.", "The easy axis is c. Spins at right angles to it, along a, cost 1.46 meV per magnetic atom more, so K = 2.31 MJ/m³, to within about 0.10 from the k-points and how they are summed.", "In meV per magnetic atom, the energy along a less that along c is made of +1.38 from spin–orbit coupling in second variation with smearing, +0.09 from removing the smearing and −0.01 from the dipolar fields between the atoms (without a sample's shape). Half the change in each element's spin–orbit energy is La −0.39, Fe +0.20, Pt +1.83, N +0.00. That splits what two elements cause together equally between them, and would add up to the first part if second order were exact.", "Orbital moments are means over a site's atoms, projected on orthogonalised (Löwdin) atomic orbitals, in second variation, and positive where parallel to the atom's spin.", "The dipolar part is summed over the spin density of the run without spin–orbit coupling. It leaves out each atom's field on itself, taking an atom to be all the points that lie nearest to it. With touching spheres as the atoms, it would be −0.02 meV per magnetic atom, in place of −0.01.", "In its projected form, r²SCAN sees the spin density only along the direction that is being tested, so a tilt of the spins away from that direction has no exchange field.", "The finest k-mesh has 6,615 points. The directions' energies are summed on it by tetrahedra, which have no smearing but converge more slowly with the k-mesh. The density, the spin and orbital moments and the elements' shares have a Gaussian smearing of 0.1 eV. The PAW data and the cutoff, of 627 eV, are the defaults of the DFT code."]}, "run_times": {"this_property": ["r²SCAN single point (10 atoms, 245 k-points, spin-polarised): 19 s on 4 vCPUs (Intel Xeon).", "NumPy and SciPy, dipolar sum over the spin density: 4 s on 4 vCPUs (Intel Xeon).", "r²SCAN single point with force-theorem magnetic anisotropy, continued from the converged state, 2 runs (10 atoms, 245 k-points, spin-polarised): 3.3 min (1,960-point k-mesh for the non-self-consistent bands) and 7.7 min (6,615-point k-mesh for the non-self-consistent bands) on 4 vCPUs (Intel Xeon).", "Together these used 46 vCPU-minutes."]}}